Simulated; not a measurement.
{"formula": "Au2CuGe", "space_group": "P4/mmm", "property": "plasma frequency and Fermi velocity", "method": {"name": "r²SCAN", "program": "The DFT code and BoltzTraP2 26.3.1", "known_error": "In our tests on 28 metals, its plasma frequencies missed the measured ones by 13% in the median and were mostly too high, most of all in the magnets Fe and FeSn, at 1.7 and 2.6 times the measured."}, "notes": ["BoltzTraP2 interpolated the bands from 288 irreducible k-points. The sums over the Fermi surface are at 300 K, without spin–orbit coupling. The plasma frequency is Drude's, unscreened. All electrons are taken to have one mean free path λ, which isn't calculated. Correlations that make electrons heavier are left out."], "values": {"plasma_frequency_eV": 6.86, "rms_fermi_velocity_1e5_m_per_s": 10.2, "resistivity_times_mean_free_path_1e-16_ohm_m2": 10.9, "lowest_plasma_frequency_eV": 6.77, "highest_plasma_frequency_eV": 7.04, "resistivity_times_mean_free_path_along_best_axis_1e-16_ohm_m2": 9.83, "resistivity_times_mean_free_path_along_worst_axis_1e-16_ohm_m2": 11.6}, "structure": {"cell": {"a": 3.391, "c": 5.649}, "sites": [["Au", "2g", 0, 0, 0.2406], ["Cu", "1c", 0.5, 0.5, 0], ["Ge", "1d", 0.5, 0.5, 0.5]], "relaxed_in": "r²SCAN", "starting_structure": "a calculated one from the Alexandria database"}, "ground_state": {"method": "r²SCAN", "program": "dft", "energy_above_hull_meV_per_atom": 137, "magnetic_order": "none"}, "notes_on_the_results": {"notes": ["The plasma frequency is 6.77 eV in the ab plane and 7.04 along c, with a root mean square of 6.86. On their own k-mesh, these sums have 0.28 states per eV and atom at the Fermi level.", "The resistivity times λ is 11.6 × 10⁻¹⁶ Ω m² in the ab plane and 9.83 along c, with a harmonic mean of 10.9."]}, "run_times": {"this_property": ["r²SCAN single point with band energies, 3 runs (4 atoms, 640 k-points): from 9 s (bands at 126 k-points) to 17 s (bands at 320 k-points) on 4 vCPUs (AMD EPYC), summing to 39 s.", "BoltzTraP2, band interpolation and Boltzmann transport, 2 runs (4 atoms, 3 bands): 7 s (288 irreducible k-points) and 9 s (126 irreducible k-points) on 4 vCPUs (AMD EPYC).", "Together these used 3.7 vCPU-minutes."]}}